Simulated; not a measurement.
{"formula": "BaCuTe2", "space_group": "P4/nmm", "property": "band gap", "method": {"name": "HSE06, without phonons or spin–orbit coupling, but for the values that name the coupling", "program": "dft", "known_error": "In our tests HSE06 closed several narrow gaps, of up to 0.3 eV, and an optical one of 0.75 eV. A zero can also be false where the real crystal has a lower symmetry."}, "notes": ["The calculation keeps the crystal's symmetry, so it could miss a gap that needs orbitals or charges to order, or atoms to pair."], "structure": {"origin_choice": 2, "cell": {"a": 4.878, "c": 10.205}, "sites": [["Ba", "2c", 0.25, 0.25, 0.2947], ["Cu", "2c", 0.25, 0.25, 0.8858], ["Te", "2a", 0.75, 0.25, 0], ["Te", "2c", 0.25, 0.25, 0.6373]], "relaxed_in": "r²SCAN+rVV10", "starting_structure": "a calculated one, made by putting other elements into a structure from the Materials Project or the Crystallography Open Database and relaxing it with the learned potential PET-OMat"}, "values": {"band_gap_eV": 0.0, "band_gap_with_spin_orbit_eV": 0.0}, "ground_state": {"method": "r²SCAN+rVV10", "program": "dft", "energy_above_hull_meV_per_atom": 12, "band_gap_eV": 0.0, "band_gap_with_spin_orbit_eV": 0.0, "magnetic_order": "none"}, "notes_on_the_results": {"notes": ["When HSE06 is made self-consistent with spin–orbit coupling, there is still no gap."]}, "run_times": {"this_property": ["HSE06 single point with band energies (8 atoms, 64 k-points, bands at 2 k-points): 39 s on 16 vCPUs (AMD EPYC).", "HSE06 single point (8 atoms, 64 k-points): 45 s on 16 vCPUs (AMD EPYC).", "r²SCAN+SOC single point with band energies (8 atoms, 128 k-points, with a search for the band edges over many further k-points): 13 s on 16 vCPUs (AMD EPYC).", "HSE06+SOC single point (8 atoms, 64 k-points): 2.7 min on 16 vCPUs (AMD EPYC).", "r²SCAN single point, 2 runs (8 atoms): 9 s (75 k-points) and 17 s (384 k-points) on 4 vCPUs (AMD EPYC).", "r²SCAN single point with band energies (8 atoms, 192 k-points, bands at 121 k-points): 12 s on 16 vCPUs (AMD EPYC).", "Together these used 73 vCPU-minutes."]}}